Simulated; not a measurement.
{"formula": "Li2Sc2NpS6", "space_group": "C2/m", "property": "relaxed structure and formation energy", "method": {"name": "r²SCAN", "program": "dft", "known_error": "On compounds of Pa to Cm in our tests, with or without rVV10, it missed over 50 measured formation enthalpies by 0.07 to 0.08 eV per atom and 147 volumes by 2.2% on average."}, "notes": ["A learned potential took the relaxation's first steps, and DFT finished it. No distortion of lower symmetry was looked for, except any that an order of spins or orbitals brings, so the crystal may be unstable against one.", "The values with spin–orbit coupling rest on a further run, with no atom moved and the spins started along c. All the others leave it out. With Pa to Cm we haven't tested the coupling's effect on the formation energy against measurement, and it can differ much between functionals and between programs.", "The hull is built from a list of measured and predicted phases of these elements, in the same method. Most of those were relaxed by a learned potential and then loosely by DFT, which in a few left the potential's cell as it was.", "In our tests the cohesive energies of 22 transition metals missed by 0.4 eV per atom on average, and a compound carries its elements' errors in proportion.", "In our tests the cohesive energies of Th to Cm missed by up to 1 eV per atom.", "A label such as S1 counts that element's sites, in the structure's order.", "The formation energy is relative to bcc Li, hcp Sc (ferromagnetic in r²SCAN, unlike the real metal; the moments lower that metal by about 40 meV per Sc atom), α-Np and orthorhombic S₈.", "Our list of phases has no other structure of this formula, so none was compared.", "A partly filled 5f shell has several states in r²SCAN, and a calculation can end in one that is up to 0.1 eV per atom above the lowest, with another gap and another ranking of the magnetic orders.", "The moments on neptunium are the spins alone, without the orbital moment, which opposes the spin and is usually as large or larger. The real moments on neptunium, and their order, may be quite different, or they may vanish.", "Neptunium has no stable isotope, so this crystal is radioactive.", "With spin–orbit coupling a gap in r²SCAN is usually too narrow, so it needn't be nearer the real one than the gap without.", "r²SCAN can choose the wrong magnetic order, or give one to a crystal that really has none."], "structure": {"cell": {"a": 6.55, "b": 11.402, "c": 6.499, "beta": 109.77}, "sites": [["Li", "4g", 0, 0.1714, 0], ["Sc", "4h", 0, 0.3342, 0.5], ["Np", "2c", 0, 0, 0.5], ["S", "4i", 0.2598, 0, 0.262], ["S", "8j", 0.2468, 0.1741, 0.7369]], "relaxed_in": "r²SCAN", "before_relaxation": {"source": "a calculated one from the Alexandria database", "space_group": "C2/m", "cell": {"a": 6.538, "b": 11.377, "c": 6.511, "beta": 109.64}, "sites": [["Li", "4g", 0, 0.1697, 0], ["Sc", "4h", 0, 0.334, 0.5], ["Np", "2c", 0, 0, 0.5], ["S", "4i", 0.2585, 0, 0.2615], ["S", "8j", 0.2462, 0.1732, 0.7377]]}}, "values": {"formation_energy_eV_per_atom": -1.95, "energy_above_hull_meV_per_atom": 36, "cohesive_energy_eV_per_atom": 4.98, "band_gap_eV": 1.43, "gap_is_direct": false, "least_direct_gap_eV": 1.46, "density_g_per_cm3": 3.88, "volume_Å3_per_atom": 20.76, "magnetic_order": "antiferromagnetic", "kind_of_order_is_decided_in_this_method": true, "net_moment_μB_per_formula_unit": 0.0, "formation_energy_with_spin_orbit_eV_per_atom": -1.948, "band_gap_with_spin_orbit_eV": 1.31, "dimensions_of_bonding": 3, "is_polar": false, "nearest_neighbours_Å": {"Sc–S": 2.58, "Li–S": 2.62, "Np–S": 2.66}, "neighbours": {"Li": "6 S (2 at 2.62, 2 at 2.72 and 2 at 2.77 Å) [LiS₆ octahedron, angles 87 to 95°]", "Sc": "6 S (2 at 2.58, 2 at 2.61 and 2 at 2.62 Å) [ScS₆ octahedron, angles 86 to 93°]", "Np": "6 S (2 at 2.66 and 4 at 2.69 Å) [NpS₆ octahedron, angles 85 to 95°]", "S1": "2 Sc at 2.61 Å, 1 Np at 2.66 Å and 2 Li at 2.77 Å", "S2": "2 Sc at 2.58 and 2.62 Å, 2 Li at 2.62 and 2.72 Å and 1 Np at 2.69 Å"}, "shortest_distances_of_other_pairs_Å": {"Li–Li": 3.73, "Li–Sc": 3.74, "Sc–Sc": 3.78, "Sc–Np": 3.78, "Li–Np": 3.79}, "lowest_mixture_of_other_formulas": [{"formula": "LiScS2", "space_group": "R-3m", "share_of_atoms": 0.727, "formation_energy_eV_per_atom": -2.023, "structure_is_from": "the Materials Project"}, {"formula": "Np3S5", "space_group": "Pnma", "share_of_atoms": 0.182, "formation_energy_eV_per_atom": -2.105, "structure_is_from": "the Materials Project"}, {"formula": "NpS3", "space_group": "P2_1/m", "share_of_atoms": 0.091, "formation_energy_eV_per_atom": -1.451, "structure_is_by_analogy": true}], "energy_above_that_mixture_meV_per_atom": 36}, "notes_on_the_results": {"notes": ["Through its 6 S, Li shares edges with 3 Li, 4 Sc and 2 Np, and corners with 4 Sc and 2 Np. Through its 6 S, Sc shares edges with 4 Li, 3 Sc and 3 Np, and corners with 4 Li. Through its 6 S, Np shares edges with 4 Li and 6 Sc, and corners with 4 Li.", "Its gap is called direct or indirect in the zone of the magnetic cell, which is twice as large as the crystal's primitive cell and folds its bands. r²SCAN puts the filled 5f levels of neptunium too high and the empty ones too low, so the real gap may be much wider than r²SCAN's."]}, "run_times": {"relaxation_and_ground_state": ["The learned potential PET-OMat, first guess at the structure, which DFT may not use (11 atoms): 6 s on 4 vCPUs (AMD EPYC).", "r²SCAN single point, 8 runs: from 9 s (11 atoms, 36 k-points, light settings) to 3.4 min (22 atoms, 18 k-points, spin-polarised, light settings) on 4 vCPUs (Intel Xeon), summing to 12 min.", "r²SCAN single point, 4 runs (spin-polarised): from 33 s (22 atoms, 18 k-points, light settings) to 60 s (22 atoms, 96 k-points) on 16 vCPUs (Intel Xeon), summing to 3.1 min.", "r²SCAN relaxation (11 atoms, 36 k-points, spin-polarised, 7 steps): 65 s on 16 vCPUs (Intel Xeon).", "r²SCAN single point with band energies, 3 runs (22 atoms, spin-polarised): from 52 s (18 k-points, bands at 12 k-points) to 93 s (96 k-points, bands at 82 k-points) on 16 vCPUs (Intel Xeon), summing to 3.6 min.", "r²SCAN+SOC single point with band energies, 2 runs (22 atoms, 18 k-points): 2.4 min (bands at 12 k-points) and 8.3 min (with a search for the band edges over many further k-points) on 16 vCPUs.", "Together these used 5.8 vCPU-hours."]}}